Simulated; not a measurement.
{"formula": "Ti2Ni", "space_group": "Fd-3m", "property": "surface energy and work function", "of": {"face": "(1 1 1)", "termination": "half a plane of Ti, with 3 Ti at 0.40 Å beneath it as cut"}, "method": {"name": "r²SCAN on a slab", "program": "dft"}, "notes": ["The cut leaves half of one plane on each side, and a face that ends in a whole plane can have very different values.", "The cut breaks 38.4 Ti–Ti (2.90 to 2.99 Å) and 16.5 Ti–Ni (2.49 to 2.54 Å) bonds per nm², for the two new faces together.", "The slab is bare and stoichiometric. A learned potential (PET-OMat) chose its cut and starting positions, from which r²SCAN relaxed it."], "caution": "Some of these results are doubtful; see the notes after them.", "structure": {"origin_choice": 2, "cell": {"a": 11.24}, "sites": [["Ti", "16c", 0, 0, 0], ["Ti", "48f", 0.4385, 0.125, 0.125], ["Ni", "32e", 0.2165, 0.2165, 0.2165]], "relaxed_in": "r²SCAN", "starting_structure": "a measured one from the Crystallography Open Database", "slab": {"atoms": 96, "thickness_A": 13.0, "surface_cell": {"a": 7.95, "b": 13.77, "gamma": 90.0}}}, "values": {"surface_energy_J_per_m2": null, "work_function_eV": null}, "ground_state": {"method": "r²SCAN", "program": "dft", "energy_above_hull_meV_per_atom": 0, "magnetic_order": "ferromagnetic", "kind_of_order_is_decided_in_this_method": false}, "notes_on_the_results": {"notes": ["The slab, or the cell that it's set against, may not have kept the crystal's state of spins and orbitals. So its figures are unreliable, and none is given as a value.", "The remaining notes are on the crystal's structure and ground state.", "The magnetic order is undecided, since the lowest states are too close to rank with confidence. DFT often gives a metal weak moments that the real one lacks, so this one's may not be real."], "on_the_method": {"known_error": "None applies, since it gives no value."}}, "run_times": {"this_property": ["The learned potential PET-OMat, first guess at the structure, which DFT may not use (24 atoms): 8 s on 4 vCPUs (AMD EPYC).", "The learned potential PET-OMat, screening and relaxations of candidate slabs, 3 runs (at most 96 atoms): from 79 s (1 face) to 2.7 min (5 faces) on 16 vCPUs, summing to 5.6 min.", "r²SCAN relaxation in a fixed cell, 7 runs (spin-polarised, cell with vacuum): from 12 min (48 atoms, 25 k-points, 6 steps) to 5.0 h (96 atoms, 15 k-points, 8 steps) on 16 vCPUs, summing to 17 h.", "r²SCAN relaxation in a fixed cell (48 atoms, 25 k-points, spin-polarised, cell with vacuum, 7 steps): 34 min on 32 vCPUs (Intel Xeon).", "r²SCAN single point, 10 runs (spin-polarised): from 4.5 min (24 atoms, 490 k-points) to 2.2 h (24 atoms, 595 k-points) on 16 vCPUs, summing to 5.4 h.", "r²SCAN single point, 8 runs (spin-polarised): from 8.5 min (24 atoms, 595 k-points) to 2.6 h (48 atoms, 280 k-points) on 32 vCPUs, summing to 6.9 h.", "Together these used 605 vCPU-hours.", "These runs were for 8 cuts of its faces together."]}}